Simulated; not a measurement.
{"formula": "La2PtCu3", "space_group": "Fmmm", "property": "Bader charges", "method": {"name": "r²SCAN, with Bader's analysis of the density", "program": "our DFT code", "known_error": "In our tests on over 100 crystals, our DFT code's and VASP's mean charges of an element differed by 0.01 e in the median, and by about 0.3 e at most, in perchlorates, where our DFT code's match a calculation with all the electrons."}, "notes": ["Sites are numbered by element in the order of the structure's list, and are given only where an element's atoms differ by 0.05 e or more.", "A Bader charge is not an oxidation state: in a salt it's usually smaller, and in an alloy it also counts how the atoms share the space.", "Our own script averages the atoms' charges, and gives any maximum of the density on a bond between two like atoms of a non-metal or metalloid to those atoms.", "Electrons between the atoms, as in an electride, count as an atom's unless the density has a maximum there.", "The values leave out spin–orbit coupling."], "values": {"mean_charges_e": {"La": 1.52, "Pt": -1.43, "Cu": -0.54}, "charges_of_unlike_sites_e": {"La1": 1.55, "La2": 1.5, "Cu1": -0.5, "Cu2": -0.56}, "mean_basin_volumes_Å3": {"La": 22.0, "Pt": 27.1, "Cu": 18.5}}, "structure": {"cell": {"a": 7.784, "b": 8.709, "c": 14.924}, "sites": [["La", "8f", 0.25, 0.25, 0.25], ["La", "8g", 0.2464, 0, 0], ["Pt", "8i", 0, 0, 0.1658], ["Cu", "8i", 0, 0, 0.3376], ["Cu", "16m", 0, 0.2425, 0.4186]], "relaxed_in": "r²SCAN", "starting_structure": "a calculated one from the Alexandria database"}, "ground_state": {"method": "r²SCAN", "program": "our DFT code", "energy_above_hull_meV_per_atom": 26, "magnetic_order": "none"}, "run_times": {"this_property": ["Our DFT code, r²SCAN single point with Bader charges (12 atoms, 400 k-points): 25 s on 16 vCPUs (AMD EPYC)."]}}